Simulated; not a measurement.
{"formula": "Ba3SrTi4O12", "space_group": "I4mm", "property": "Seebeck coefficient against doping and temperature", "of": {"carriers": "holes"}, "method": {"name": "Boltzmann equation at a constant relaxation time, on r²SCAN's bands with spin–orbit coupling", "program": "The DFT code and BoltzTraP2 26.3.1"}, "notes": ["BoltzTraP2 interpolated the bands from 128 k-points that symmetry leaves distinct, and misses further points near the edges by about 1 meV.", "Each mass is that of one parabolic band with as many holes and the same conductivity or Seebeck coefficient.", "While one sign of carrier conducts, the coefficient depends on how the relaxation time changes with energy, and not on its length. The second set of values has scattering in proportion to the density of states, which in doped crystals missed measurements by more, nearly always falling short, and sometimes had the wrong sign.", "Doping only moves the Fermi level in the static crystal's bands, which is crude at 10²¹ per cm³. Phonon drag and polarons are left out, and whether the crystal can be so doped or so heated isn't calculated.", "The remaining notes are on the crystal's structure and ground state.", "The gap in r²SCAN is typically 20 to 30% too narrow, by our tests."], "caution": "Some of these results are doubtful; see the notes after them.", "structure": {"cell": {"a": 7.912, "c": 8.123}, "sites": [["Ba", "2a", 0, 0, 0], ["Ba", "4b", 0, 0.5, 0.0006], ["Sr", "2a", 0, 0, 0.5089], ["Ti", "8c", 0.2492, 0.2492, 0.2591], ["O", "8c", 0.2466, 0.2466, 0.4848], ["O", "8d", 0.2476, 0, 0.7399], ["O", "8d", 0.2492, 0, 0.2408]], "relaxed_in": "r²SCAN", "starting_structure": "an ordered model of a disordered alloy, made by putting other elements into a structure from the Materials Project or the Crystallography Open Database and relaxing it with the learned potential PET-OMat"}, "values": {"net_doping_per_cm3": [1e+18, 1e+19, 1e+20, 1e+21], "seebeck_coefficient_microvolt_per_K": {"300 K": [638, 440, 247, 77], "600 K": [717, 519, 322, 136], "900 K": [766, 568, 370, 182]}, "seebeck_coefficient_with_scattering_by_density_of_states_microvolt_per_K": {"300 K": [584, 387, 205, 68], "600 K": [681, 483, 288, 104], "900 K": [722, 524, 326, 132]}, "seebeck_coefficient_by_axis_microvolt_per_K": {"a": {"300 K": [639, 441, 248, 76], "600 K": [714, 516, 319, 130], "900 K": [756, 558, 360, 168]}, "c": {"300 K": [552, 355, 159, 226], "600 K": [968, 773, 591, 437], "900 K": [1019, 821, 621, 401]}}, "conductivity_over_relaxation_time_1e18_per_ohm_m_s": {"300 K": [0.018, 0.18, 1.8, 16], "600 K": [0.017, 0.17, 1.6, 16], "900 K": [0.015, 0.15, 1.5, 14]}, "conductivity_over_relaxation_time_by_axis_1e18_per_ohm_m_s": {"a": {"300 K": [0.027, 0.27, 2.7, 24], "600 K": [0.025, 0.25, 2.4, 23], "900 K": [0.022, 0.22, 2.2, 20]}, "c": {"300 K": [0.0004, 0.0039, 0.032, 0.092], "600 K": [0.00051, 0.0051, 0.053, 0.9], "900 K": [0.0017, 0.017, 0.18, 2.5]}}, "fermi_level_below_the_valence_band_top_eV": {"300 K": [-0.13, -0.07, 0.0, 0.11], "600 K": [-0.31, -0.19, -0.07, 0.09], "900 K": [-0.51, -0.33, -0.15, 0.06]}, "conductivity_mass_in_electron_masses": {"300 K": [1.6, 1.6, 1.6, 1.7], "600 K": [1.7, 1.7, 1.7, 1.8], "900 K": [1.8, 1.9, 1.9, 2.0]}, "seebeck_mass_in_electron_masses": {"300 K": [3.1, 3.1, 3.1, 2.7], "600 K": [2.8, 2.8, 2.8, 2.7], "900 K": [2.8, 2.8, 2.8, 2.7]}, "highest_power_factor_over_relaxation_time_1e10_W_per_m_K2_s": {"300 K": 14, "600 K": 29, "900 K": 47}, "doping_at_that_power_factor_per_cm3": {"300 K": 3e+20, "600 K": 7e+20, "900 K": 1e+21}, "seebeck_coefficient_at_that_power_factor_microvolt_per_K": {"300 K": 154, "600 K": 158, "900 K": 182}, "gap_of_these_bands_eV": 2.24}, "ground_state": {"method": "r²SCAN", "program": "dft", "energy_above_hull_meV_per_atom": 6, "magnetic_order": "none"}, "notes_on_the_results": {"notes": ["The bands have a gap of 2.24 eV, against a gap of 2.24 eV without spin–orbit coupling.", "Within 0.3 eV of their top, the valence bands have maxima at the zone-boundary point k = (0, 0, 1) (one valley) and at the zone-boundary point k = (0, 0, 1) (one valley, shared by 2 bands, 0.26 eV lower). Here k is in the reciprocal axes of the conventional cell. Valleys with a barrier of under 15 meV between them count as one.", "The values without an axis are for grains of all orientations side by side. It can conduct under 5% as well along c as it does at best, so the coefficient there is of little use.", "The highest power factor is sought among the dopings of 10¹⁷ to 10²¹ per cm³ that give the coefficient the carriers' own sign, and leave the Fermi level within 0.5 eV of the gap. At 900 K it is still rising at one of those limits."], "on_the_method": {"known_error": "In our only tests with gaps over 1 eV in r²SCAN, on three oxides and TiCoSb, whose gaps reach 2.2 eV, it fell short of all 14 measured coefficients, typically by a third."}}, "run_times": {"this_property": ["r²SCAN+SOC single point with band energies, 3 runs (20 atoms, 32 k-points): from 25 s (bands at 27 k-points) to 64 s (bands at 80 k-points) on 16 vCPUs (AMD EPYC), summing to 2.2 min.", "BoltzTraP2, band interpolation and Boltzmann transport (20 atoms, 34 bands, 128 irreducible k-points): 13 s on 4 vCPUs (AMD EPYC).", "BoltzTraP2, band interpolation and search for valleys (20 atoms, 34 bands, 128 irreducible k-points): 3 s on 4 vCPUs (AMD EPYC).", "Together these used 37 vCPU-minutes."]}}